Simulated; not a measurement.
{"series": "on β-Si₃N₄(0001) with 6.0 NH₂ and 6.0 NH per nm²: first Hf(NMe₂)₄ binds at N–H and loses NMe₂ as HNMe₂; and in this step HY replaces the grafted group's NMe₂ with Y, releasing HNMe₂", "what_changes": "the molecule HY", "about": "These values are gathered from the members' own records, and the series may have further members that aren't given here. A pair of members is compared in the methods that have both. The methods disagree on it if two put it in opposite orders, each by more than any stated margin, and it's otherwise too close to tell if one is within that margin. Signs are counted likewise. A percentage is null where the mean size is within the margin. Agreement between methods doesn't show that they're right.", "quantities": [{"quantity": "the barrier from the lowest earlier minimum on the surface to the saddle, in eV", "methods_and_checks": ["Plane-wave PAW DFT on slabs in the DFT code, with no zero-point terms. A learned potential proposed the structures, r²SCAN+rVV10 converged them, and any other method is a single point on those. This sort of step missed our check against measurements. Against 4 measured apparent activation energies, of silanes with silica's OH and of water with Al–CH₃, with zero-point terms added, r²SCAN+rVV10 was off by 0.27 eV on average (31% of their mean size), and too low in 2. On the same structures the error was 0.26 eV (30%) in HSE06-D3(BJ), 0.28 eV (33%) in rev-vdW-DF2, 0.48 eV (56%) in RPBE. Of 5 differences over 0.3 eV between those cases, r²SCAN+rVV10 had the right sign in 3, and was off by 0.45 eV (55%) on average. One reference was measured in supercritical CO₂, and one is our slope through two measured rates. No barrier of a metal precursor, or on a nitride, was checked. As a rough test of energies, one molecule's ligand exchanges in r²SCAN+rVV10 released this share of a whole cycle's measured heat, which includes the film's condensation: 72% for Al₂O₃. RPBE has no dispersion term, so can put a state that dispersion binds, as it does a large adsorbed molecule, far too high. The methods' agreement is therefore also counted without it."], "members": [{"member": "NH₃", "r²SCAN+rVV10": 0.93, "HSE06-D3(BJ)": 0.92, "rev-vdW-DF2": 0.88, "RPBE": 0.79, "ωB97M-V": 1.03}, {"member": "N₂H₄", "r²SCAN+rVV10": 1.01, "HSE06-D3(BJ)": 1.0, "rev-vdW-DF2": 0.94, "RPBE": 0.84, "ωB97M-V": 1.13}], "agreement": {"margin": 0.03, "all methods but RPBE": {"on_each_member's_sign": {"agree": 2, "disagree": 0}, "on_each_pair's_order": {"agree": 1, "disagree": 0}}, "all methods": {"on_each_member's_sign": {"agree": 2, "disagree": 0}, "on_each_pair's_order": {"agree": 1, "disagree": 0}}, "HSE06-D3(BJ) against r²SCAN+rVV10": {"on_each_member's_sign": {"agree": 2, "disagree": 0}, "on_each_pair's_order": {"agree": 1, "disagree": 0}, "mean_difference": -0.01, "mean_absolute_difference_as_percent_of_the_mean_size": 1.0, "mean_absolute_difference_in_changes_between_members_as_percent_of_their_mean_size": 0.0}, "rev-vdW-DF2 against r²SCAN+rVV10": {"on_each_member's_sign": {"agree": 2, "disagree": 0}, "on_each_pair's_order": {"agree": 1, "disagree": 0}, "mean_difference": -0.06, "mean_absolute_difference_as_percent_of_the_mean_size": 6.2, "mean_absolute_difference_in_changes_between_members_as_percent_of_their_mean_size": 25.0}, "ωB97M-V against r²SCAN+rVV10": {"on_each_member's_sign": {"agree": 2, "disagree": 0}, "on_each_pair's_order": {"agree": 1, "disagree": 0}, "mean_difference": 0.11, "mean_absolute_difference_as_percent_of_the_mean_size": 11.3, "mean_absolute_difference_in_changes_between_members_as_percent_of_their_mean_size": 25.0}, "RPBE against r²SCAN+rVV10": {"on_each_member's_sign": {"agree": 2, "disagree": 0}, "on_each_pair's_order": {"agree": 1, "disagree": 0}, "mean_difference": -0.155, "mean_absolute_difference_as_percent_of_the_mean_size": 16.0, "mean_absolute_difference_in_changes_between_members_as_percent_of_their_mean_size": 37.5}}}, {"quantity": "the largest rise on the whole way from the reactants to the products, any desorption included, in eV", "methods_and_checks": ["Plane-wave PAW DFT on slabs in the DFT code, with no zero-point terms. A learned potential proposed the structures, r²SCAN+rVV10 converged them, and any other method is a single point on those. This sort of step missed our check against measurements. Against 4 measured apparent activation energies, of silanes with silica's OH and of water with Al–CH₃, with zero-point terms added, r²SCAN+rVV10 was off by 0.27 eV on average (31% of their mean size), and too low in 2. On the same structures the error was 0.26 eV (30%) in HSE06-D3(BJ), 0.28 eV (33%) in rev-vdW-DF2, 0.48 eV (56%) in RPBE. Of 5 differences over 0.3 eV between those cases, r²SCAN+rVV10 had the right sign in 3, and was off by 0.45 eV (55%) on average. One reference was measured in supercritical CO₂, and one is our slope through two measured rates. No barrier of a metal precursor, or on a nitride, was checked. As a rough test of energies, one molecule's ligand exchanges in r²SCAN+rVV10 released this share of a whole cycle's measured heat, which includes the film's condensation: 72% for Al₂O₃. RPBE has no dispersion term, so can put a state that dispersion binds, as it does a large adsorbed molecule, far too high. The methods' agreement is therefore also counted without it."], "members": [{"member": "NH₃", "r²SCAN+rVV10": 0.93, "HSE06-D3(BJ)": 0.92, "rev-vdW-DF2": 0.88, "RPBE": 0.79, "ωB97M-V": 1.03}, {"member": "N₂H₄", "r²SCAN+rVV10": 1.01, "HSE06-D3(BJ)": 1.0, "rev-vdW-DF2": 0.94, "RPBE": 0.84, "ωB97M-V": 1.13}], "agreement": {"margin": 0.03, "all methods but RPBE": {"on_each_member's_sign": {"agree": 2, "disagree": 0}, "on_each_pair's_order": {"agree": 1, "disagree": 0}}, "all methods": {"on_each_member's_sign": {"agree": 2, "disagree": 0}, "on_each_pair's_order": {"agree": 1, "disagree": 0}}, "HSE06-D3(BJ) against r²SCAN+rVV10": {"on_each_member's_sign": {"agree": 2, "disagree": 0}, "on_each_pair's_order": {"agree": 1, "disagree": 0}, "mean_difference": -0.01, "mean_absolute_difference_as_percent_of_the_mean_size": 1.0, "mean_absolute_difference_in_changes_between_members_as_percent_of_their_mean_size": 0.0}, "rev-vdW-DF2 against r²SCAN+rVV10": {"on_each_member's_sign": {"agree": 2, "disagree": 0}, "on_each_pair's_order": {"agree": 1, "disagree": 0}, "mean_difference": -0.06, "mean_absolute_difference_as_percent_of_the_mean_size": 6.2, "mean_absolute_difference_in_changes_between_members_as_percent_of_their_mean_size": 25.0}, "ωB97M-V against r²SCAN+rVV10": {"on_each_member's_sign": {"agree": 2, "disagree": 0}, "on_each_pair's_order": {"agree": 1, "disagree": 0}, "mean_difference": 0.11, "mean_absolute_difference_as_percent_of_the_mean_size": 11.3, "mean_absolute_difference_in_changes_between_members_as_percent_of_their_mean_size": 25.0}, "RPBE against r²SCAN+rVV10": {"on_each_member's_sign": {"agree": 2, "disagree": 0}, "on_each_pair's_order": {"agree": 1, "disagree": 0}, "mean_difference": -0.155, "mean_absolute_difference_as_percent_of_the_mean_size": 16.0, "mean_absolute_difference_in_changes_between_members_as_percent_of_their_mean_size": 37.5}}}, {"quantity": "the saddle's energy from the gas, in eV", "methods_and_checks": ["Plane-wave PAW DFT on slabs in the DFT code, with no zero-point terms. A learned potential proposed the structures, r²SCAN+rVV10 converged them, and any other method is a single point on those. This sort of step missed our check against measurements. Against 4 measured apparent activation energies, of silanes with silica's OH and of water with Al–CH₃, with zero-point terms added, r²SCAN+rVV10 was off by 0.27 eV on average (31% of their mean size), and too low in 2. On the same structures the error was 0.26 eV (30%) in HSE06-D3(BJ), 0.28 eV (33%) in rev-vdW-DF2, 0.48 eV (56%) in RPBE. Of 5 differences over 0.3 eV between those cases, r²SCAN+rVV10 had the right sign in 3, and was off by 0.45 eV (55%) on average. One reference was measured in supercritical CO₂, and one is our slope through two measured rates. No barrier of a metal precursor, or on a nitride, was checked. As a rough test of energies, one molecule's ligand exchanges in r²SCAN+rVV10 released this share of a whole cycle's measured heat, which includes the film's condensation: 72% for Al₂O₃. RPBE has no dispersion term, so can put a state that dispersion binds, as it does a large adsorbed molecule, far too high. The methods' agreement is therefore also counted without it."], "members": [{"member": "NH₃", "r²SCAN+rVV10": 0.19, "HSE06-D3(BJ)": 0.19, "rev-vdW-DF2": 0.22, "RPBE": 0.49, "ωB97M-V": 0.35}, {"member": "N₂H₄", "r²SCAN+rVV10": 0.07, "HSE06-D3(BJ)": 0.12, "rev-vdW-DF2": 0.1, "RPBE": 0.58, "ωB97M-V": 0.25}], "agreement": {"margin": 0.03, "all methods but RPBE": {"on_each_member's_sign": {"agree": 2, "disagree": 0}, "on_each_pair's_order": {"agree": 1, "disagree": 0}}, "all methods": {"on_each_member's_sign": {"agree": 2, "disagree": 0}, "on_each_pair's_order": {"agree": 0, "disagree": 1}}, "HSE06-D3(BJ) against r²SCAN+rVV10": {"on_each_member's_sign": {"agree": 2, "disagree": 0}, "on_each_pair's_order": {"agree": 1, "disagree": 0}, "mean_difference": 0.025, "mean_absolute_difference_as_percent_of_the_mean_size": 19.2, "mean_absolute_difference_in_changes_between_members_as_percent_of_their_mean_size": 41.7}, "rev-vdW-DF2 against r²SCAN+rVV10": {"on_each_member's_sign": {"agree": 2, "disagree": 0}, "on_each_pair's_order": {"agree": 1, "disagree": 0}, "mean_difference": 0.03, "mean_absolute_difference_as_percent_of_the_mean_size": 23.1, "mean_absolute_difference_in_changes_between_members_as_percent_of_their_mean_size": 0.0}, "ωB97M-V against r²SCAN+rVV10": {"on_each_member's_sign": {"agree": 2, "disagree": 0}, "on_each_pair's_order": {"agree": 1, "disagree": 0}, "mean_difference": 0.17, "mean_absolute_difference_as_percent_of_the_mean_size": 130.8, "mean_absolute_difference_in_changes_between_members_as_percent_of_their_mean_size": 16.7}, "RPBE against r²SCAN+rVV10": {"on_each_member's_sign": {"agree": 2, "disagree": 0}, "on_each_pair's_order": {"agree": 0, "disagree": 1}, "mean_difference": 0.405, "mean_absolute_difference_as_percent_of_the_mean_size": 311.5, "mean_absolute_difference_in_changes_between_members_as_percent_of_their_mean_size": 175.0}}}, {"quantity": "the adsorption energy, in eV", "methods_and_checks": ["Plane-wave PAW DFT on slabs in the DFT code, with no zero-point terms. A learned potential proposed the structures, r²SCAN+rVV10 converged them, and any other method is a single point on those. This sort of step missed our check against measurements. Against 4 measured apparent activation energies, of silanes with silica's OH and of water with Al–CH₃, with zero-point terms added, r²SCAN+rVV10 was off by 0.27 eV on average (31% of their mean size), and too low in 2. On the same structures the error was 0.26 eV (30%) in HSE06-D3(BJ), 0.28 eV (33%) in rev-vdW-DF2, 0.48 eV (56%) in RPBE. Of 5 differences over 0.3 eV between those cases, r²SCAN+rVV10 had the right sign in 3, and was off by 0.45 eV (55%) on average. One reference was measured in supercritical CO₂, and one is our slope through two measured rates. No barrier of a metal precursor, or on a nitride, was checked. As a rough test of energies, one molecule's ligand exchanges in r²SCAN+rVV10 released this share of a whole cycle's measured heat, which includes the film's condensation: 72% for Al₂O₃. RPBE has no dispersion term, so can put a state that dispersion binds, as it does a large adsorbed molecule, far too high. The methods' agreement is therefore also counted without it."], "members": [{"member": "NH₃", "note": "In its adsorbed state a bond of the surface's own has already changed.", "r²SCAN+rVV10": -0.74, "HSE06-D3(BJ)": -0.73, "rev-vdW-DF2": -0.66, "RPBE": -0.3, "ωB97M-V": -0.68}, {"member": "N₂H₄", "note": "In its adsorbed state a bond of the surface's own has already changed.", "r²SCAN+rVV10": -0.94, "HSE06-D3(BJ)": -0.88, "rev-vdW-DF2": -0.84, "RPBE": -0.26, "ωB97M-V": -0.87}], "agreement": {"margin": 0.03, "all methods but RPBE": {"on_each_member's_sign": {"agree": 2, "disagree": 0}, "on_each_pair's_order": {"agree": 1, "disagree": 0}}, "all methods": {"on_each_member's_sign": {"agree": 2, "disagree": 0}, "on_each_pair's_order": {"agree": 0, "disagree": 1}}, "HSE06-D3(BJ) against r²SCAN+rVV10": {"on_each_member's_sign": {"agree": 2, "disagree": 0}, "on_each_pair's_order": {"agree": 1, "disagree": 0}, "mean_difference": 0.035, "mean_absolute_difference_as_percent_of_the_mean_size": 4.2, "mean_absolute_difference_in_changes_between_members_as_percent_of_their_mean_size": 25.0}, "rev-vdW-DF2 against r²SCAN+rVV10": {"on_each_member's_sign": {"agree": 2, "disagree": 0}, "on_each_pair's_order": {"agree": 1, "disagree": 0}, "mean_difference": 0.09, "mean_absolute_difference_as_percent_of_the_mean_size": 10.7, "mean_absolute_difference_in_changes_between_members_as_percent_of_their_mean_size": 10.0}, "ωB97M-V against r²SCAN+rVV10": {"on_each_member's_sign": {"agree": 2, "disagree": 0}, "on_each_pair's_order": {"agree": 1, "disagree": 0}, "mean_difference": 0.065, "mean_absolute_difference_as_percent_of_the_mean_size": 7.7, "mean_absolute_difference_in_changes_between_members_as_percent_of_their_mean_size": 5.0}, "RPBE against r²SCAN+rVV10": {"on_each_member's_sign": {"agree": 2, "disagree": 0}, "on_each_pair's_order": {"agree": 0, "disagree": 1}, "mean_difference": 0.56, "mean_absolute_difference_as_percent_of_the_mean_size": 66.7, "mean_absolute_difference_in_changes_between_members_as_percent_of_their_mean_size": 120.0}}}, {"quantity": "the reaction energy, in eV", "methods_and_checks": ["Plane-wave PAW DFT on slabs in the DFT code, with no zero-point terms. A learned potential proposed the structures, r²SCAN+rVV10 converged them, and any other method is a single point on those. This sort of step missed our check against measurements. Against 4 measured apparent activation energies, of silanes with silica's OH and of water with Al–CH₃, with zero-point terms added, r²SCAN+rVV10 was off by 0.27 eV on average (31% of their mean size), and too low in 2. On the same structures the error was 0.26 eV (30%) in HSE06-D3(BJ), 0.28 eV (33%) in rev-vdW-DF2, 0.48 eV (56%) in RPBE. Of 5 differences over 0.3 eV between those cases, r²SCAN+rVV10 had the right sign in 3, and was off by 0.45 eV (55%) on average. One reference was measured in supercritical CO₂, and one is our slope through two measured rates. No barrier of a metal precursor, or on a nitride, was checked. As a rough test of energies, one molecule's ligand exchanges in r²SCAN+rVV10 released this share of a whole cycle's measured heat, which includes the film's condensation: 72% for Al₂O₃. RPBE has no dispersion term, so can put a state that dispersion binds, as it does a large adsorbed molecule, far too high. The methods' agreement is therefore also counted without it."], "members": [{"member": "NH₃", "note": "In RPBE another of its products lies lower.", "r²SCAN+rVV10": -0.05, "HSE06-D3(BJ)": -0.05, "rev-vdW-DF2": -0.04, "RPBE": -0.38, "ωB97M-V": -0.04}, {"member": "N₂H₄", "note": "In RPBE another of its products lies lower.", "r²SCAN+rVV10": -0.4, "HSE06-D3(BJ)": -0.35, "rev-vdW-DF2": -0.37, "RPBE": -0.4, "ωB97M-V": -0.33}], "agreement": {"margin": 0.03, "all methods but RPBE": {"on_each_member's_sign": {"agree": 2, "disagree": 0}, "on_each_pair's_order": {"agree": 1, "disagree": 0}}, "all methods": {"on_each_member's_sign": {"agree": 2, "disagree": 0}, "on_each_pair's_order": {"agree": 0, "disagree": 0, "too_close_to_tell": 1}}, "HSE06-D3(BJ) against r²SCAN+rVV10": {"on_each_member's_sign": {"agree": 2, "disagree": 0}, "on_each_pair's_order": {"agree": 1, "disagree": 0}, "mean_difference": 0.025, "mean_absolute_difference_as_percent_of_the_mean_size": 11.1, "mean_absolute_difference_in_changes_between_members_as_percent_of_their_mean_size": 14.3}, "rev-vdW-DF2 against r²SCAN+rVV10": {"on_each_member's_sign": {"agree": 2, "disagree": 0}, "on_each_pair's_order": {"agree": 1, "disagree": 0}, "mean_difference": 0.02, "mean_absolute_difference_as_percent_of_the_mean_size": 8.9, "mean_absolute_difference_in_changes_between_members_as_percent_of_their_mean_size": 5.7}, "ωB97M-V against r²SCAN+rVV10": {"on_each_member's_sign": {"agree": 2, "disagree": 0}, "on_each_pair's_order": {"agree": 1, "disagree": 0}, "mean_difference": 0.04, "mean_absolute_difference_as_percent_of_the_mean_size": 17.8, "mean_absolute_difference_in_changes_between_members_as_percent_of_their_mean_size": 17.1}, "RPBE against r²SCAN+rVV10": {"on_each_member's_sign": {"agree": 2, "disagree": 0}, "on_each_pair's_order": {"agree": 0, "disagree": 0, "too_close_to_tell": 1}, "mean_difference": -0.165, "mean_absolute_difference_as_percent_of_the_mean_size": 73.3, "mean_absolute_difference_in_changes_between_members_as_percent_of_their_mean_size": 94.3}}}]}